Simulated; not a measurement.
{"formula": "HgGeI2", "space_group": "R3m", "property": "refractive index and optical absorption", "method": {"name": "r²SCAN+rVV10 by independent particles, moved to HSE06's gap, without excitons, local fields, phonons or spin–orbit coupling", "program": "dft", "known_error": "In our tests on 54 crystals with direct gaps over 1.2 eV, it missed the refractive index measured below the gap by 3% on average, while Abbe numbers were about a quarter too high, and absorption near the edge was often only half the measured."}, "notes": ["If p, d or f levels of Hg and I form a band edge, spin–orbit coupling mixes them, which can shrink the spread between polarisations.", "The onsets share the error of HSE06's gap. In our tests on 150 semiconductors to which it gave 1 to 4 eV, HSE06 missed the measured gap by 0.3 eV on average, and was up to about 1 eV too narrow in ionic ones.", "The remaining notes are on the crystal's structure and ground state.", "The gap of a halide in r²SCAN+rVV10 is typically 25 to 35% too narrow, by our tests.", "With spin–orbit coupling a gap in r²SCAN+rVV10 is usually too narrow, so it needn't be nearer the real one than the gap without."], "caution": "Some of these results are doubtful; see the notes after them.", "structure": {"cell": {"a": 4.159, "c": 28.67}, "sites": [["Hg", "3a", 0, 0, 0], ["Ge", "3a", 0, 0, 0.1669], ["I", "3a", 0, 0, 0.5624], ["I", "3a", 0, 0, 0.7715]], "relaxed_in": "r²SCAN+rVV10", "starting_structure": "a calculated one from the Alexandria database"}, "values": {"refractive_index_at_long_wavelengths": 2.8, "electronic_permittivity": 7.85, "refractive_index_at_589_nm": 3.19, "refractive_index_at_589_nm_by_polarisation": {"across c": 3.18, "along c": 3.2}, "birefringence_at_long_wavelengths": 0.026, "birefringence_at_589_nm": 0.016, "abbe_number": null, "onset_of_direct_absorption_at_1_per_μm_eV": 2.54, "onset_above_band_gap_eV": 0.23, "onset_of_direct_absorption_at_10_per_μm_eV": 2.85, "direct_absorption_at_589_nm_per_μm": 0, "efficiency_of_an_ideal_solar_cell_0.5_μm_thick_by_direct_absorption_percent": 12.1}, "ground_state": {"method": "r²SCAN+rVV10", "program": "dft", "energy_above_hull_meV_per_atom": 113, "magnetic_order": "none"}, "notes_on_the_results": {"notes": ["Every transition is moved up by 0.32 eV, which makes the least direct gap 2.32 eV, as in HSE06. That is also its band gap.", "The transition across r²SCAN+rVV10's least direct gap, at Γ, is allowed: its Kane energy 2|p|²/m is 1.21 eV, as a mean over polarisations (0.00 across c and 3.6 along c).", "Some polarisation reaches 1 per μm at 2.37 eV, and at 2.62 eV all of them do, a spread of 0.26 eV. By axis, it is first reached at 2.62 eV across c and 2.37 eV along c.", "Up to 9 eV, the mean ε₂, smoothed by 0.1 eV, has peaks of 17 at 4.1 eV and 3.9 at 6.8 eV.", "The mean index rises by 0.4558 from 656 to 486 nm, for an Abbe number of 4.8, which doesn't count, since the crystal absorbs at or near those wavelengths.", "Sunlight (AM1.5G) offers 8.7 mA/cm² above the band gap of 2.32 eV, of which a film 500 nm thick on a mirror, with no reflection at its front, absorbs 6.5. With only the radiative loss of a perfect absorber with that gap, a film's efficiency would be 12.1%.", "Spin–orbit coupling, which is left out, narrows the least direct gap by 0.14 eV, and may move the onsets by as much.", "The remaining notes are on the crystal's structure and ground state.", "The crystal's strongest bonds, judged by their lengths, formed layers before its relaxation, and now form a three-dimensional network."]}, "run_times": {"this_property": ["HSE06 single point with band energies (4 atoms, 100 k-points, bands at 5 k-points): 35 s on 16 vCPUs (Intel Xeon).", "r²SCAN+rVV10 single point with independent-particle optics (4 atoms, 121 k-points, 59 bands, k·p interpolation between the k-points): 30 s on 4 vCPUs (Intel Xeon).", "r²SCAN+rVV10 single point with independent-particle optics (4 atoms, 121 k-points, 1 k-point for the optics, 9 empty bands): 32 s on 4 vCPUs (Intel Xeon).", "Together these used 13 vCPU-minutes."]}}